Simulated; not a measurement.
{"formula": "La6Rh2IrN", "space_group": "R3", "property": "plasma frequency and Fermi velocity", "method": {"name": "r²SCAN", "program": "The DFT code and BoltzTraP2 26.3.1", "known_error": "In our tests on 28 metals, its plasma frequencies missed the measured ones by 13% in the median and were mostly too high, most of all in the magnets Fe and FeSn, at 1.7 and 2.6 times the measured."}, "notes": ["BoltzTraP2 interpolated the bands from 1074 irreducible k-points. The sums over the Fermi surface are at 300 K, without spin–orbit coupling. The plasma frequency is Drude's, unscreened. All electrons are taken to have one mean free path λ, which isn't calculated. Correlations that make electrons heavier are left out."], "values": {"plasma_frequency_eV": 0.87, "rms_fermi_velocity_1e5_m_per_s": 1.69, "resistivity_times_mean_free_path_1e-16_ohm_m2": 125, "lowest_plasma_frequency_eV": 0.57, "highest_plasma_frequency_eV": 0.98, "resistivity_times_mean_free_path_along_best_axis_1e-16_ohm_m2": 102, "resistivity_times_mean_free_path_along_worst_axis_1e-16_ohm_m2": 229}, "structure": {"cell": {"a": 7.049, "c": 19.371}, "sites": [["La", "9b", 0.0117, 0.7048, 0], ["La", "9b", 0.035, 0.3496, 0.505], ["Rh", "3a", 0, 0, 0.1032], ["Rh", "3a", 0, 0, 0.5887], ["Ir", "3a", 0, 0, 0.4142], ["N", "3a", 0, 0, 0.9104]], "relaxed_in": "r²SCAN", "starting_structure": "a calculated one from the Alexandria database"}, "ground_state": {"method": "r²SCAN", "program": "dft", "energy_above_hull_meV_per_atom": 93, "magnetic_order": "none"}, "notes_on_the_results": {"notes": ["The plasma frequency is 0.98 eV in the ab plane and 0.57 along c, with a root mean square of 0.87. On their own k-mesh, these sums have 0.28 states per eV and atom at the Fermi level.", "The resistivity times λ is 102 × 10⁻¹⁶ Ω m² in the ab plane and 229 along c, with a harmonic mean of 125."]}, "run_times": {"this_property": ["r²SCAN single point with band energies, 7 runs (10 atoms, 196 k-points): from 22 s (bands at 56 k-points) to 1.8 min (bands at 1,074 k-points) on 16 vCPUs (AMD EPYC), summing to 6.2 min.", "BoltzTraP2, band interpolation and Boltzmann transport, 4 runs (10 atoms, 5 bands): from 3 s (56 irreducible k-points) to 8 s (1,074 irreducible k-points) on 4 vCPUs (AMD EPYC), summing to 17 s.", "Together these used 1.7 vCPU-hours."]}}